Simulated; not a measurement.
{"formula": "Si", "crystal": "Si", "space_group": "Fd-3m", "property": "how much a point defect lowers the lattice thermal conductivity", "of": {"defect": "H on Si's site", "site": "8a (0.125, 0.125, 0.125)", "charge": 0, "unpaired_electrons": 1, "masses_amu": {"H": 1.0, "Si": 28.1}, "1e20_per_cm3_as_percent_of_the_atoms": 0.2}, "method": {"programs": "VASP 6.6.1, with our own scripts for the relaxations and force constants", "steps": ["The defect's spin and starting structure were taken from a separate search of ours in VASP, among several structures. By that search's energies in r²SCAN, set against HSE06's band edges, this is its stable charge for Fermi levels from 0.32 to 0.91 eV above the valence-band top, in a gap of 1.14 eV.", "The aim was to relax it in r²SCAN in supercells of 64 and 216 sites, and in HSE06 and PBEsol in 64, and to take its force constants from moving the nearby atoms by ±0.02 Å, for its scattering of phonons. The runs have a cutoff of 420 eV and one k-point, away from Γ, but for r²SCAN's relaxation in the small supercell, which has 4 symmetric ones."], "sites_in_the_supercells": {"small": 64, "large": 216}}, "no_result": "Its force constants in r²SCAN, in the small supercell, leave one distortion unstable, but relaxing along that gained under 1 meV. So either its well is too flat for these force constants to resolve, or the single k-point has softened it, and no harmonic scattering rates can be given.", "structure": {"host": {"cell_in_Å": {"r²SCAN": {"a": 5.44}, "HSE06": {"a": 5.432}, "PBEsol": {"a": 5.436}}, "sites_in_r²SCAN": [["Si", "8a", 0.125, 0.125, 0.125]], "origin_choice": 2, "starting_structure": "a measured one from the Crystallography Open Database"}}, "run_times": ["r²SCAN relaxation in VASP, 3 runs (64 atoms): 343 to 1,543 s each on 32 vCPUs (AMD EPYC, Intel Xeon).", "r²SCAN relaxation in VASP, 2 runs (64 atoms): 74 to 89 s each on 16 vCPUs (AMD EPYC).", "r²SCAN force constants in VASP, 3 runs (64 atoms): 999 to 1,369 s each on 16 vCPUs (AMD EPYC, Intel Xeon).", "the change in the force constants, and the supercell's stability: 2 s on 4 vCPUs (AMD EPYC)."]}